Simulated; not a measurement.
{"formula": "Ca5In3", "space_group": "P-62m", "property": "plasma frequency and Fermi velocity", "method": {"name": "r²SCAN", "program": "The DFT code and BoltzTraP2 26.3.1", "known_error": "In our tests on 28 metals, its plasma frequencies missed the measured ones by 13% in the median and were mostly too high, most of all in the magnets Fe and FeSn, at 1.7 and 2.6 times the measured."}, "notes": ["BoltzTraP2 interpolated the bands from 1188 irreducible k-points. The sums over the Fermi surface are at 300 K, without spin–orbit coupling. The plasma frequency is Drude's, unscreened. All electrons are taken to have one mean free path λ, which isn't calculated. Correlations that make electrons heavier are left out."], "structure": {"cell": {"a": 9.004, "c": 3.437}, "sites": [["Ca", "2c", "1/3", "2/3", 0], ["Ca", "3f", 0.251, 0, 0], ["In", "3g", 0.6319, 0, 0.5]], "relaxed_in": "r²SCAN", "starting_structure": "a calculated one from the Alexandria database"}, "values": {"plasma_frequency_eV": 2.91, "rms_fermi_velocity_1e5_m_per_s": 6.25, "resistivity_times_mean_free_path_1e-16_ohm_m2": 40.6, "lowest_plasma_frequency_eV": 1.64, "highest_plasma_frequency_eV": 4.47, "resistivity_times_mean_free_path_along_best_axis_1e-16_ohm_m2": 18.6, "resistivity_times_mean_free_path_along_worst_axis_1e-16_ohm_m2": 100}, "ground_state": {"method": "r²SCAN", "program": "dft", "energy_above_hull_meV_per_atom": 31, "magnetic_order": "none"}, "notes_on_the_results": {"notes": ["The plasma frequency is 1.64 eV in the ab plane and 4.47 along c, with a root mean square of 2.91. On their own k-mesh, these sums have 0.25 states per eV and atom at the Fermi level.", "The resistivity times λ is 100 × 10⁻¹⁶ Ω m² in the ab plane and 18.6 along c, with a harmonic mean of 40.6."]}, "run_times": {"this_property": ["r²SCAN single point with band energies (8 atoms, 300 k-points, bands at 40 k-points): 23 s on 4 vCPUs (AMD EPYC).", "r²SCAN single point with band energies, 8 runs (8 atoms, 300 k-points): from 13 s (bands at 196 k-points) to 36 s (bands at 1,188 k-points) on 16 vCPUs (AMD EPYC), summing to 2.5 min.", "BoltzTraP2, band interpolation and Boltzmann transport, 5 runs (8 atoms): from 3 s (5 bands, 40 irreducible k-points) to 12 s (6 bands, 1,188 irreducible k-points) on 4 vCPUs (AMD EPYC), summing to 28 s.", "Together these used 44 vCPU-minutes."]}}